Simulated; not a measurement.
{"material": "amorphous Al₅₈Hf₂₅Si₁₇ oxynitride with 19% N", "family": "amorphous high-κ oxides", "design": {"base": "Al", "second": "Hf", "second_percent": 25, "third": "Si", "third_percent": 17, "fourth": null, "fourth_percent": 0, "nitrogen": 19}, "nominal_atomic_percent": {"Al": 22.64, "Hf": 9.76, "N": 11.58, "O": 49.38, "Si": 6.64}, "method": "One cell of this glass, which learned potentials quenched from the melt and DFT then relaxed. One cell's values scatter about the glass's. Springs kept the hot anions from pairing. So fast a quench leaves more disorder than a real glass has, and the composition may really crystallise or unmix. VASP then calculated the cells in r²SCAN+rVV10 at one k-point, without spin. A cell counts as relaxed if no force is over 0.15 eV/Å. A learned potential proposes how the ions follow a strain or a field, and directions in which it slides are pinned. That can leave one cell's modulus a fifth too high. The moduli are Voigt's averages, an upper bound. Neighbours are counted within 1.32 times the cation's usual distance to its three nearest anions, and their means are over the cations. The mean bond length averages each kind of bond's median. The formation energy is from the elements' crystals and molecules, whose runs had their own cutoff and k-meshes, with no correction. The electrons' responses are plain r²SCAN's. The spectrum is of independent electrons on a finer mesh, with the empty bands raised by HSE06's shift. Tauc's line is fitted where α is 30,000 to 200,000 per cm, and no gap is given where it ends well below the cells' lowest transitions. The index is at 633 nm, from ε∞ in a finite field, with that spectrum's dispersion.", "check_against_measurements": {"summary": "Against measurements on dense films and bulk glasses of oxides and oxynitrides, this method's mean error, and its root-mean-square error in a change, were: density 1% low and 5% (45 cases); Young's modulus 18% low and 21% (29 cases); index 1% high and 3% (34 cases); dielectric constant κ 3% low and 37% (76 cases); Tauc gap 13% low and 23% (31 cases, and 1 with no value). Over amorphous materials of all sorts, they were 1% high and 2% for 50 bond lengths, and 1% high and 13% for 53 coordination numbers. No formation energy or thermal conductivity was compared.", "properties": {"density": {"bar": "met", "least_change_taken_as_resolved": "12%"}, "Young's modulus": {"bar": "missed, with an error in a change of 21% (23% among films), against a bar of 11% and 64% for predicting no change", "least_change_taken_as_resolved": "26%"}, "refractive index": {"bar": "missed, with an error in a change of 4.1% among films, against a bar of 3.5% and 19% for predicting no change", "least_change_taken_as_resolved": "7%"}, "dielectric constant κ": {"bar": "missed, with an error in a change of 37% (45% among films), against a bar of 15% and 90% for predicting no change", "least_change_taken_as_resolved": "57%"}, "Tauc gap": {"bar": "missed, with an error in a change of 23%, against a bar of 9% and 39% for predicting no change", "least_change_taken_as_resolved": "26%"}, "mean bond length": {"bar": "missed, with an error in a change of 2.7% among films, against a bar of 2% and 22% for predicting no change", "least_change_taken_as_resolved": "4%"}, "mean coordination number": {"bar": "missed, with an error in a change of 13% (15% among films), against a bar of 10% and 69% for predicting no change", "least_change_taken_as_resolved": "17%"}}}, "atoms_in_the_cell": {"Al": 22, "Hf": 10, "N": 12, "O": 49, "Si": 7}, "density_g_per_cm3": 5.21, "youngs_modulus_gpa": 175.193, "mean_coordination": 5.0, "mean_bond_length_angstrom": 1.923, "formation_energy_ev_per_atom": -2.88, "bulk_modulus_gpa": 140.019, "shear_modulus_gpa": 67.827, "failures": [], "structure_from_the_learned_potential": {"cubic_cell_side_angstrom": 10.404, "positions_angstrom": {"Al": [[3.87, 10.198, 7.924], [3.668, 7.714, 6.051], [8.84, 7.866, 2.659], [6.595, 8.522, 5.104], [4.821, 9.22, 2.6], [2.917, 2.189, 9.378], [5.571, 0.661, 0.113], [2.801, 1.056, 1.585], [2.916, 4.931, 7.001], [6.481, 7.96, 0.816], [5.625, 0.604, 5.428], [0.916, 5.565, 2.091], [9.022, 7.565, 10.244], [8.041, 2.347, 9.013], [5.674, 4.792, 9.07], [8.52, 5.279, 2.187], [2.308, 7.694, 8.775], [1.792, 6.828, 4.383], [7.487, 10.089, 2.501], [4.317, 3.286, 1.336], [2.991, 3.966, 3.736], [6.289, 6.368, 6.711]], "Hf": [[1.295, 8.749, 1.542], [10.295, 2.291, 0.909], [7.808, 3.756, 4.708], [5.337, 3.345, 6.625], [3.772, 6.341, 1.176], [0.295, 9.164, 6.104], [0.441, 10.28, 9.04], [2.36, 2.136, 6.507], [0.897, 4.725, 9.255], [7.38, 9.879, 8.221]], "N": [[3.437, 3.615, 5.521], [6.656, 4.732, 5.939], [9.458, 0.143, 5.053], [3.131, 9.926, 2.531], [6.084, 9.792, 1.402], [9.247, 9.653, 2.194], [8.014, 6.856, 1.303], [3.735, 8.293, 7.788], [2.391, 8.681, 5.16], [5.229, 9.872, 9.081], [3.927, 1.632, 0.281], [8.78, 5.592, 3.986]], "O": [[9.208, 3.826, 8.774], [9.698, 6.212, 9.234], [2.207, 5.986, 8.43], [6.386, 3.243, 8.503], [7.818, 7.361, 5.875], [2.423, 7.185, 2.639], [4.673, 4.632, 0.106], [0.879, 9.682, 3.493], [4.288, 0.911, 6.587], [7.087, 0.972, 9.604], [5.291, 7.36, 5.498], [1.86, 5.453, 0.601], [9.348, 2.833, 5.532], [0.45, 1.04, 6.988], [3.651, 3.032, 8.041], [7.191, 5.679, 8.534], [10.021, 4.439, 1.509], [2.896, 2.609, 2.488], [7.662, 8.58, 9.846], [1.282, 0.454, 0.715], [7.36, 3.981, 2.65], [4.746, 5.355, 7.591], [5.81, 2.32, 1.471], [8.284, 2.711, 0.65], [9.311, 5.523, 6.763], [5.314, 9.783, 4.218], [0.055, 8.639, 10.265], [0.053, 7.155, 2.255], [4.063, 4.748, 2.501], [5.117, 7.524, 2.115], [9.67, 1.348, 9.607], [2.715, 6.243, 5.8], [9.343, 9.423, 7.745], [1.416, 3.86, 7.429], [1.546, 5.078, 3.684], [1.457, 2.964, 10.095], [6.712, 9.911, 6.252], [7.464, 8.576, 3.578], [8.218, 1.403, 7.398], [6.358, 7.874, 7.781], [0.044, 7.326, 5.199], [6.262, 2.213, 5.195], [10.361, 1.7, 2.788], [2.624, 8.0, 0.104], [7.681, 1.388, 2.98], [2.268, 0.995, 4.845], [5.228, 7.172, 10.033], [1.243, 8.743, 7.86], [2.414, 0.726, 8.44]], "Si": [[7.299, 2.536, 1.914], [9.048, 6.403, 5.4], [5.137, 8.214, 8.76], [9.915, 0.254, 3.403], [9.382, 1.392, 6.234], [8.713, 5.283, 8.248], [2.417, 9.987, 4.09]]}}, "structure_relaxed_by_dft": {"cubic_cell_side_angstrom": 10.398, "positions_angstrom": {"Al": [[3.875, 10.197, 7.919], [3.675, 7.694, 6.045], [8.821, 7.85, 2.662], [6.595, 8.518, 5.103], [4.817, 9.216, 2.6], [2.922, 2.2, 9.375], [5.57, 0.659, 0.114], [2.793, 1.055, 1.58], [2.917, 4.916, 7.006], [6.472, 7.953, 0.814], [5.626, 0.61, 5.424], [0.928, 5.573, 2.092], [9.013, 7.562, 10.236], [8.043, 2.343, 9.022], [5.672, 4.787, 9.065], [8.521, 5.277, 2.178], [2.3, 7.697, 8.764], [1.793, 6.814, 4.388], [7.484, 10.086, 2.494], [4.305, 3.283, 1.335], [2.977, 3.956, 3.734], [6.297, 6.369, 6.713]], "Hf": [[1.27, 8.743, 1.545], [10.295, 2.29, 0.906], [7.797, 3.76, 4.693], [5.338, 3.34, 6.627], [3.77, 6.334, 1.169], [0.31, 9.174, 6.08], [0.444, 10.282, 9.028], [2.348, 2.13, 6.518], [0.899, 4.729, 9.256], [7.381, 9.872, 8.222]], "N": [[3.439, 3.603, 5.519], [6.668, 4.728, 5.945], [9.437, 0.152, 5.052], [3.119, 9.915, 2.524], [6.081, 9.783, 1.401], [9.247, 9.639, 2.187], [7.993, 6.847, 1.294], [3.734, 8.287, 7.777], [2.411, 8.649, 5.138], [5.221, 9.864, 9.082], [3.926, 1.622, 0.283], [8.781, 5.59, 3.979]], "O": [[9.203, 3.826, 8.78], [9.697, 6.213, 9.231], [2.215, 5.983, 8.429], [6.394, 3.242, 8.516], [7.819, 7.355, 5.871], [2.391, 7.163, 2.632], [4.66, 4.63, 0.103], [0.87, 9.657, 3.519], [4.3, 0.921, 6.59], [7.086, 0.967, 9.605], [5.296, 7.35, 5.493], [1.867, 5.45, 0.598], [9.342, 2.848, 5.533], [0.442, 1.045, 6.989], [3.656, 3.046, 8.037], [7.186, 5.681, 8.546], [10.022, 4.44, 1.495], [2.885, 2.6, 2.486], [7.655, 8.576, 9.839], [1.276, 0.45, 0.712], [7.361, 3.988, 2.639], [4.756, 5.346, 7.581], [5.805, 2.334, 1.464], [8.282, 2.714, 0.642], [9.315, 5.529, 6.766], [5.298, 9.782, 4.219], [0.046, 8.639, 10.245], [0.032, 7.144, 2.231], [4.056, 4.74, 2.503], [5.095, 7.521, 2.119], [9.66, 1.349, 9.599], [2.712, 6.228, 5.809], [9.339, 9.421, 7.72], [1.416, 3.851, 7.439], [1.537, 5.066, 3.687], [1.461, 2.963, 10.089], [6.707, 9.908, 6.249], [7.461, 8.579, 3.579], [8.21, 1.406, 7.398], [6.361, 7.871, 7.778], [0.051, 7.328, 5.183], [6.266, 2.222, 5.187], [10.36, 1.693, 2.785], [2.603, 7.999, 0.102], [7.676, 1.389, 2.97], [2.255, 0.965, 4.871], [5.212, 7.166, 10.03], [1.254, 8.759, 7.837], [2.418, 0.738, 8.429]], "Si": [[7.294, 2.542, 1.905], [9.054, 6.4, 5.395], [5.132, 8.21, 8.752], [9.906, 0.247, 3.403], [9.37, 1.4, 6.23], [8.707, 5.283, 8.249], [2.422, 9.963, 4.087]]}}, "run_times": ["melt and quench on the learned potential PET-MAD-S 1.6 (with VASP's single points, to correct its pressure), 6 runs (97 to 105 atoms): 5,877 to 6,960 s each on 4 vCPUs (AMD EPYC).", "r²SCAN+rVV10 relaxation in VASP, 6 runs (97 to 105 atoms): 225 to 356 s each on 16 vCPUs (AMD EPYC, Intel Xeon).", "r²SCAN response to a field in VASP, 4 runs (100 to 105 atoms): 998 to 1,543 s each on 16 vCPUs (AMD EPYC).", "r²SCAN+rVV10 force constants in VASP, 4 runs (100 to 105 atoms): 427 to 816 s each on 16 vCPUs (AMD EPYC, Intel Xeon).", "r²SCAN+rVV10 elastic constants in VASP, 6 runs (97 to 105 atoms): 566 to 917 s each on 16 vCPUs (AMD EPYC, Intel Xeon).", "HSE06 levels in VASP, 4 runs (100 to 105 atoms): 124 to 165 s each on 16 vCPUs (AMD EPYC, Intel Xeon).", "r²SCAN optical spectrum in VASP, 4 runs (100 to 105 atoms): 384 to 647 s each on 16 vCPUs (AMD EPYC, Intel Xeon)."]}